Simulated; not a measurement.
{"formula": "Cs2MgI3Br", "space_group": "Immm", "property": "Bader charges", "method": {"name": "r²SCAN+rVV10, with Bader's analysis of the density", "program": "our DFT code", "known_error": "In our tests on over 100 crystals, our DFT code's and VASP's mean charges of an element differed by 0.01 e in the median, and by about 0.3 e at most, in perchlorates, where our DFT code's match a calculation with all the electrons."}, "notes": ["A Bader charge is not an oxidation state: in a salt it's usually smaller, and in an alloy it also counts how the atoms share the space.", "Our own script averages the atoms' charges, and gives any maximum of the density on a bond between two like atoms of a non-metal or metalloid to those atoms.", "The values leave out spin–orbit coupling.", "The remaining notes are on the crystal's structure and ground state.", "The gap of a halide in r²SCAN+rVV10 is typically 25 to 35% too narrow, by our tests.", "With spin–orbit coupling a gap in r²SCAN+rVV10 is usually too narrow, so it needn't be nearer the real one than the gap without."], "structure": {"cell": {"a": 5.401, "b": 5.791, "c": 18.826}, "sites": [["Cs", "4i", 0, 0, 0.3588], ["Mg", "2a", 0, 0, 0], ["I", "2d", 0.5, 0, 0.5], ["I", "4i", 0, 0, 0.1563], ["Br", "2b", 0, 0.5, 0.5]], "relaxed_in": "r²SCAN+rVV10", "starting_structure": "a calculated one from the Alexandria database"}, "values": {"mean_charges_e": {"Cs": 0.83, "Mg": 1.7, "I": -0.82, "Br": -0.88}, "mean_basin_volumes_Å3": {"Cs": 39.9, "Mg": 6.4, "I": 53.8, "Br": 38.5}}, "ground_state": {"method": "r²SCAN+rVV10", "program": "our DFT code", "energy_above_hull_meV_per_atom": 21, "magnetic_order": "none"}, "notes_on_the_results": {"notes": ["The basins leave out 3% of the cell, where the density is under 0.001 electrons per bohr³."]}, "run_times": {"this_property": ["Our DFT code, r²SCAN+rVV10 single point with Bader charges (7 atoms, 147 k-points): 35 s on 4 vCPUs (Intel Xeon)."]}}